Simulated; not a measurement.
{"formula": "K4Pa3NpN8", "space_group": "R-3m", "property": "Mössbauer parameters", "of": {"nucleus": "237Np"}, "method": {"name": "r²SCAN", "program": "dft", "known_error": "In our tests its isomer shifts missed 6 measured ones by 6 mm/s on average, of a range of 92."}, "notes": ["The parameters are for atoms at rest. They are calculated with harder PAW data than usual. Velocities are for the γ ray of 59.54 keV. The coupling is eQVzz, for the ground level's tabulated quadrupole moment Q of +3886 mb (Stone, IAEA, INDC(NDS)-0833, 2021).", "The isomer shift is against NpAl₂, from the density at the nucleus by a straight line that is fitted to the measured shifts of 6 sites. So few sites, of which only one is in a metal, make the known error itself unsure. The one of Np(VI) was missed by 16 mm/s when it was left out of the fit. We haven't compared this nucleus's calculated couplings with measured ones.", "Spin–orbit coupling is left out, which can move the gradients at and beside Pa and Np. In our tests it moved some heavy elements' by next to nothing, and Bi's in Bi₂Se₃ by over half.", "The gradients are those of the magnetic state, whose order, uneven filling of the orbitals or slight distortion can give a site a gradient or an asymmetry that the structure's symmetry forbids.", "The remaining notes are on the crystal's structure and ground state.", "Few compounds of Pa have been made, so a missing competing phase is likelier than usual.", "A partly filled 5f shell has several states in r²SCAN, and a calculation can end in one that is up to 0.1 eV per atom above the lowest, with another gap and another ranking of the magnetic orders.", "The ground state's moments on neptunium are the spins alone, without the orbital moments that spin–orbit coupling brings. The real moments on neptunium, and their order, may be quite different, or they may vanish.", "r²SCAN puts the filled 5f levels of neptunium too high and the empty ones too low, so the real gap may be much wider than r²SCAN's.", "With spin–orbit coupling a gap in r²SCAN is usually too narrow, so it needn't be nearer the real one than the gap without.", "r²SCAN can choose the wrong magnetic order, or give one to a crystal that really has none."], "caution": "The crystal's structure or ground state is in some doubt; see the notes after the results.", "structure": {"cell": {"a": 7.167, "c": 19.125}, "sites": [["K", "3a", 0, 0, 0], ["K", "9e", 0.5, 0, 0], ["Pa", "9d", 0.5, 0, 0.5], ["Np", "3b", 0, 0, 0.5], ["N", "6c", 0, 0, 0.2205], ["N", "18h", 0.1653, 0.8347, 0.5535]], "relaxed_in": "r²SCAN", "starting_structure": "a calculated one from the Alexandria database"}, "values": {"sites": {"Np": {"isomer_shift_mm_per_s": -26, "quadrupole_coupling_mm_per_s": null}}}, "ground_state": {"method": "r²SCAN", "program": "dft", "energy_above_hull_meV_per_atom": 21, "magnetic_order": "ferromagnetic", "kind_of_order_is_decided_in_this_method": false}, "notes_on_the_results": {"notes": ["At Np the calculation gives a quadrupole coupling eQVzz of +142.48 mm/s, from Vzz = +72.8 along c and η = 0.10, with Vzz in 10²¹ V/m².", "No quadrupole coupling is given as a value, since the f shell may be partly filled, and this calculation can't be relied on for which of its orbitals are filled.", "No hyperfine field is given, since at Np it usually comes mostly from the 5f electrons' orbital moment, which needs spin–orbit coupling.", "The remaining notes are on the crystal's structure and ground state.", "The magnetic order is undecided, since an order that lay near or below parallel spins in rougher runs has no final run on this structure.", "A distortion to a lower symmetry strains the crystal by up to 0.9% and shifts atoms by up to 0.08 Å, which is averaged out in the structure that is given."]}, "run_times": {"this_property": ["r²SCAN single point with electric field gradients (32 atoms, 100 k-points, spin-polarised, 800 eV cutoff): 15 min on 16 vCPUs (Intel Xeon)."]}}